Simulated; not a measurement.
{"formula": "Mg2FeCuGa4", "space_group": "Amm2", "property": "magnetic ground state among collinear orders", "method": {"name": "r²SCAN", "program": "dft", "known_error": "On metals of V to Ni other than oxides and halides in our tests, it told rightly whether a magnet has a net moment or is an antiferromagnet in 82 of 96, made strong magnets' net moments 14% too large on average, and gave moments to 13 of 22 that have no magnetic order. Its competing phases and elements may have used any of our builds. Put on one zero, their energies agreed within 0.13 meV per atom in nine of ten, but about one magnetic run in fifty ended in another state."}, "notes": ["The moments are spins alone, and a site's is that within a sphere whose radius is about 0.4 of its atom's shortest bond.", "r²SCAN puts the magnetic metals Cr, Fe and Co too low in energy beside many of their compounds, so one that has been made can seem unstable, most of all where that element is among its competing phases.", "Plain r²SCAN's moments in the antiferromagnetic metals that we tested were about right where the measured ones are large, but 1 to 2 μB too high where those are about 2 μB or less. Plain r²SCAN also gives moments, small or large, to many metals that have no magnetic order."], "caution": "Some of these results are doubtful; see the notes after them.", "values": {"magnetic_order": "antiferromagnetic", "kind_of_order_is_decided_in_this_method": true, "net_moment_μB_per_formula_unit": 0.0, "site_moments_μB": {"Fe": [2.35, -2.35]}, "list_of_orders": [{"order": "the ground state's order (spins opposed in none of the Fe–Fe pairs at 4.01 Å, all at 5.13 Å and none at 6.76 Å)", "energy_meV_per_magnetic_atom": -29}, {"order": "parallel spins", "energy_meV_per_magnetic_atom": 0}, {"order": "spins opposed in none of the Fe–Fe pairs at 4.01 Å, all at 5.13 Å and all at 6.76 Å", "energy_meV_per_magnetic_atom": 5.5}, {"order": "spins opposed in none of the Fe–Fe pairs at 4.01 Å, none at 5.13 Å and all at 6.76 Å", "energy_meV_per_magnetic_atom": 18.3}, {"order": "spins opposed in all of the Fe–Fe pairs at 4.01 Å, half at 5.13 Å and all at 6.76 Å", "energy_meV_per_magnetic_atom": 28}]}, "structure": {"cell": {"a": 6.749, "b": 4.001, "c": 9.488}, "sites": [["Mg", "2a", 0, 0, 0], ["Mg", "2b", 0.5, 0, 0.1427], ["Fe", "2a", 0, 0, 0.2877], ["Cu", "2b", 0.5, 0, 0.8562], ["Ga", "4c", 0.1957, 0, 0.7044], ["Ga", "4c", 0.3042, 0, 0.4337]], "relaxed_in": "r²SCAN", "starting_structure": "a calculated one from the Open Quantum Materials Database"}, "ground_state": {"method": "r²SCAN", "program": "dft", "energy_above_hull_meV_per_atom": 70}, "notes_on_the_results": {"notes": ["By their coarse meshes of k-points, the list's energies can be several meV off.", "Spins are parallel out to 4.00 Å, and opposed in all of the Fe–Fe pairs at 5.15 Å and in none at 6.75 Å. The spins form alternating (001) layers, 4.7 Å apart.", "This is the lowest state found from 11 collinear starts. The list's distances and energies, per Fe, are from rougher runs with fewer k-points, on the structure relaxed from parallel spins. With the two compared states relaxed and with the full k-points, this state lies 37 meV per Fe below parallel spins. The list leaves out further states, from +84 up."]}}